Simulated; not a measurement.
{"material": "amorphous Fe₆₉Nb₁₈B₁₃", "nominal_atomic_percent": {"B": 13.0, "Fe": 69.0, "Nb": 18.0}, "how_its_cells_were_made": "The learned potential PET-OMat-S 1.0 cooled 4 melts of about 100 atoms (starting temperature 2800 to 3500 K) at 78 to 96 K/ps, with its pressure corrected to DFT's, to 45% of their starting temperature, and then to 300 K in a few ps. VASP, in r²SCAN at one k-point, with collinear spin from a ferromagnetic start, then relaxed each glass's atoms and volume at 0 K. So fast a quench leaves more disorder than a real glass has, and the composition may really crystallise or unmix.", "cell": "Number 1 of 4. One cell's values scatter about the glass's.", "atoms_in_the_cell": {"B": 13, "Fe": 67, "Nb": 17}, "structure": {"method": "A learned potential's quench, relaxed in r²SCAN by VASP.", "cubic_cell_side_angstrom": 10.552, "positions_angstrom": {"B": [[8.93, 1.48, 7.81], [1.1, 7.95, 0.1], [9.16, 4.64, 8.0], [10.4, 4.3, 5.09], [6.22, 4.95, 4.91], [5.08, 5.21, 8.1], [7.48, 9.8, 5.44], [1.46, 9.84, 0.78], [6.37, 8.37, 0.51], [10.4, 8.16, 9.32], [1.01, 3.05, 5.39], [5.24, 2.04, 5.87], [9.26, 9.53, 2.3]], "Fe": [[7.46, 2.93, 8.49], [9.16, 3.13, 6.47], [8.56, 4.46, 4.26], [7.55, 6.56, 4.32], [5.2, 1.32, 7.93], [2.8, 7.64, 2.41], [2.9, 6.54, 0.13], [3.09, 5.27, 8.51], [0.91, 1.25, 10.18], [1.92, 1.65, 4.28], [5.51, 9.93, 9.9], [5.8, 3.76, 6.77], [3.31, 8.85, 0.31], [2.86, 1.05, 8.35], [9.98, 9.55, 0.37], [0.2, 3.68, 3.13], [7.59, 10.19, 1.01], [3.66, 9.29, 4.48], [2.66, 4.13, 0.18], [3.85, 7.87, 6.5], [0.32, 3.36, 0.63], [7.73, 5.06, 6.47], [5.69, 0.41, 4.69], [3.97, 1.16, 3.1], [6.89, 3.8, 0.37], [4.65, 3.16, 1.32], [10.31, 6.3, 3.93], [6.03, 6.62, 6.59], [0.8, 4.31, 7.02], [8.79, 6.65, 8.4], [9.77, 10.3, 8.66], [1.9, 3.1, 8.9], [1.46, 9.75, 9.24], [3.6, 5.23, 2.14], [1.85, 6.51, 6.57], [4.96, 5.2, 10.54], [9.16, 10.52, 6.26], [7.34, 0.39, 8.58], [4.73, 3.27, 9.18], [2.35, 10.04, 2.66], [8.74, 5.49, 2.05], [7.98, 7.96, 6.49], [10.12, 3.0, 8.77], [2.15, 9.52, 6.61], [5.07, 7.09, 1.48], [6.22, 1.77, 2.38], [6.31, 4.94, 2.58], [6.9, 2.87, 4.52], [7.77, 8.01, 2.19], [9.84, 6.0, 6.23], [6.11, 1.57, 10.46], [2.29, 2.91, 2.21], [0.5, 10.17, 4.6], [7.28, 1.42, 6.31], [3.99, 5.41, 6.28], [0.44, 8.44, 2.32], [3.59, 0.7, 5.86], [3.77, 9.57, 8.37], [6.31, 8.56, 4.39], [9.21, 8.46, 4.33], [9.83, 1.98, 4.55], [9.58, 7.09, 0.43], [9.0, 4.65, 10.19], [2.28, 7.67, 8.66], [1.56, 7.91, 4.54], [6.94, 5.21, 8.79], [7.17, 6.38, 0.32]], "Nb": [[8.85, 1.57, 10.34], [4.65, 6.66, 4.13], [10.52, 8.4, 7.02], [8.04, 0.35, 3.59], [4.48, 3.51, 4.11], [3.15, 3.05, 6.61], [0.15, 0.9, 2.18], [0.9, 5.75, 1.57], [5.07, 7.39, 9.13], [5.87, 9.46, 7.04], [0.72, 1.29, 7.01], [2.04, 4.98, 4.38], [8.48, 2.89, 2.23], [3.41, 0.97, 0.29], [7.92, 8.65, 9.37], [5.24, 9.61, 2.21], [0.56, 5.77, 9.12]]}}, "density": {"method": "The volume that VASP's r²SCAN gave after the learned potential's quench.", "known_error": "Against 31 measured amorphous metals it was 3% high on average, and its root-mean-square error in a change was 9%.", "g_per_cm3": 7.72}}